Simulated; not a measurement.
{"material": "TiN on InP(110)", "family": "semiconductors under one contact", "design": {"semiconductor": "InP", "face": "(110)", "contact": "TiN"}, "name": "TiN on InP(110)", "semiconductor": "InP", "semiconductor_face": "(110)", "contact": "TiN", "contact_structure": "rock salt", "contact_space_group": "Fm-3m", "spin": "none, so any magnetic order is left out", "terminating_element": null, "segregated_element": null, "method": "Periodic cells of alternating semiconductor and contact, each with two interfaces and its own orientation of the contact, which takes the strain. The learned potential PET-MAD chose each cell's endings and arrangement. Our DFT code then relaxed all but the semiconductor's middle in r²SCAN (PAW, 480 eV). A barrier joins r²SCAN's Fermi level to the bulk's HSE06 band edges through the electrostatic potential in that middle, with spin–orbit coupling in the valence edge. It and the interface energy are means of the cell's two interfaces. The interface energy is against the bulk semiconductor and the strained contact, whose strain energy is the learned potential's, at the chemical potentials given, which are in the middle of any range that is left free, and against the pure element for any added atoms. That with no reservoir has each cell at the potentials that favour it least, of those that the two crystals allow. A relaxation has settled once its forces are under 0.12 eV/Å and the next step promises under 0.03 eV, or once they are under 0.35 eV/Å and two steps have gained under 0.03 eV.", "check_against_measurements": {"summary": "The calculated electron barriers were compared with 84 published values, for cleanly laid metals and a few silicides on 16 semiconductors, and their difference between two semiconductors under one contact was 0.42 eV off (root mean square), or 0.38 eV without two partly finished cases. Diamond, SiC, GaN and ZnO were then set aside, as their barriers had been 0.6 to 1.2 eV off in separate checks of changing the contact, and on the other eleven it was 0.30 eV off, against 0.58 eV for predicting none, with barriers that were 0.16 eV too low on average, and nearly 0.4 eV on ZnS, ZnTe and CdTe. The difference between two contacts on one III–V crystal was worse than predicting none, and so was that between two nitrides or other such compounds on Si or Ge. On Ge, counting a later comparison, six of the seven contacts that were calculated under 0.35 eV measure 0.49 to 0.60. The ordered alloys, InAs, GaSb, AlSb, AlP, BP, BAs, BeTe, CdSe, the polar faces of CdS, compound contacts on any of these but Si and Ge, hole barriers, interface energies and the effect of changing the face are unchecked.", "properties": {"electron barrier": {"bar": "missed, with an error in a change of 0.42 eV, against a bar of 0.40 and 1.50 for predicting no change, once two partly finished cases are counted", "least_change_taken_as_resolved": "0.45 eV"}}, "failed": {"a barrier's change between two contacts on one III–V crystal": "an error in a change of 0.22 eV, against a bar of 0.40 and 0.17 for predicting no change", "a barrier's change between two nitrides or other such compounds on Si or Ge": "an error in a change of 0.36 eV, against a bar of 0.40 and 0.26 for predicting no change"}}, "notes": ["every interface is clean and at 0 K; the search lets the outer 3 to 4 Å of each crystal mix, which for a reactive metal can take up most or all of the contact, as that may be only 11 Å thick", "the search is short and can miss the lowest arrangement, and the barriers have no image lowering or band bending", "the k-mesh is shifted to leave out the zone's centre, so states at a band's very edge aren't sampled; a negative barrier means that the Fermi level lies in the band, and its size is rough", "VASP supplied the band edges' small steps from the k-mesh to the true extrema, and the spin–orbit shift"], "caution": "Some of these results are doubtful; see the notes after them.", "electron_barrier_eV": 0.25, "hole_barrier_eV": 1.09, "hse06_band_gap_eV": 1.34, "interface_energy_J_per_m2": 1.97, "interface_energy_with_no_reservoir_J_per_m2": 2.69, "values_are": "means over the cells", "cells_without_a_result": 0, "barrier_standard_error_eV": 0.24, "barrier_standard_error_is": "from these cells' scatter", "chemical_potentials_against_the_elements_eV": {"In": -0.38, "P": -0.38, "Ti": -1.95, "N": -1.95}, "cells": [{"contact_face": "(100)", "contact_strains_percent": [4.6, -1.4], "area_angstrom2": 73.9, "formula": "In37N51P36Ti56", "electron_barrier_eV": 0.53, "hole_barrier_eV": 0.81, "interface_energy_J_per_m2": 1.75, "k_mesh": [4, 2, 1], "largest_force_eV_per_angstrom": 0.063, "relaxation_settled": true, "thickest_mixed_layer_angstrom": 0.0, "contact_atoms": 107, "contact_atoms_over_3.6_angstrom_from_the_semiconductors": 72, "structure_from_the_learned_potential": {"lattice_angstrom": [[0.0, 5.904, 0.0], [-12.523, 0.0, 0.0], [2.506, -2.021, 40.755]], "species": ["N", "N", "Ti", "Ti", "N", "N", "Ti", "Ti", "Ti", "Ti", "N", "N", "Ti", "N", "N", "Ti", "Ti", "Ti", "Ti", "Ti", "N", "N", "Ti", "Ti", "N", "N", "Ti", "Ti", "N", "N", "P", "P", "P", "In", "In", "In", "In", "P", "P", "In", "In", "P", "P", "P", "In", "In", "P", "In", "In", "In", "In", "P", "P", "P", "In", "In", "In", "P", "P", "P", "In", "In", "In", "P", "P", "P", "In", "In", "In", "P", "P", "P", "In", "In", "In", "P", "P", "P", "In", "In", "In", "P", "P", "P", "P", "In", "In", "P", "In", "P", "In", "P", "P", "In", "P", "In", "In", "In", "In", "P", "In", "P", "P", "N", "N", "Ti", "Ti", "N", "Ti", "N", "N", "Ti", "Ti", "Ti", "Ti", "Ti", "Ti", "N", "Ti", "N", "N", "Ti", "Ti", "Ti", "Ti", "Ti", "N", "N", "N", "N", "Ti", "N", "N", "N", "N", "N", "N", "N", "N", "N", "Ti", "Ti", "Ti", "Ti", "Ti", "Ti", "Ti", "Ti", "N", "N", "N", "N", "N", "N", "N", "N", "Ti", "Ti", "Ti", "Ti", "Ti", "Ti", "Ti", "Ti", "N", "N", "N", "N", "N", "N", "N", "N", "Ti", "Ti", "Ti", "Ti", "Ti", "Ti", "Ti", "Ti"], "cartesian_positions_angstrom": [[-2.626, 4.747, -16.145], [-5.713, 4.746, -16.15], [-1.063, 3.252, -16.165], [-7.282, 3.254, -16.174], [-2.617, 1.798, -16.116], [-5.723, 1.798, -16.122], [-4.172, 0.357, -16.172], [-1.05, 0.342, -16.153], [-7.292, 0.342, -16.16], [-4.173, 3.236, -16.165], [-12.016, 4.747, -16.073], [-8.846, 4.747, -16.078], [-10.432, 0.33, -16.117], [-12.012, 1.797, -16.048], [-8.849, 1.797, -16.054], [-10.434, 3.265, -16.001], [-2.677, 4.751, -14.171], [-5.666, 4.75, -14.175], [-12.291, 4.74, -14.064], [-8.576, 4.739, -14.067], [-1.191, 0.298, -14.071], [-7.151, 0.298, -14.076], [-12.305, 1.796, -14.008], [-8.561, 1.798, -14.015], [-1.148, 3.298, -14.023], [-7.192, 3.296, -14.03], [-2.668, 1.802, -13.999], [-5.674, 1.801, -14.004], [-4.171, 3.283, -14.006], [-4.171, 0.308, -14.005], [-10.431, 3.293, -13.346], [-2.056, 1.561, -11.439], [-6.274, 1.568, -11.442], [-12.156, 0.303, -11.347], [-8.688, 0.308, -11.347], [-4.169, 0.341, -10.925], [-10.43, 2.662, -9.642], [-8.48, 4.436, -9.47], [-12.377, 4.433, -9.468], [-2.004, 3.064, -9.4], [-6.331, 3.066, -9.397], [-4.166, 4.411, -9.234], [-6.306, 1.504, -7.33], [-2.033, 1.505, -7.331], [-8.397, 5.878, -7.324], [-12.468, 5.879, -7.324], [-10.431, 1.5, -7.309], [-4.171, 0.096, -7.227], [-10.436, 2.952, -5.218], [-6.262, 2.952, -5.218], [-2.087, 2.952, -5.218], [0.0, 4.428, -5.218], [-8.349, 4.428, -5.218], [-4.174, 4.428, -5.218], [-8.349, 0.0, -3.131], [-4.174, 0.0, -3.131], [0.0, 0.0, -3.131], [-10.436, 1.476, -3.131], [-6.262, 1.476, -3.131], [-2.087, 1.476, -3.131], [-6.262, 2.952, -1.044], [-2.087, 2.952, -1.044], [-10.436, 2.952, -1.044], [-8.349, 4.428, -1.044], [-4.174, 4.428, -1.044], [0.0, 4.428, -1.044], [-4.174, 0.0, 1.044], [0.0, 0.0, 1.044], [-8.349, 0.0, 1.044], [-6.262, 1.476, 1.044], [-2.087, 1.476, 1.044], [-10.436, 1.476, 1.044], [-2.087, 2.952, 3.131], [-10.436, 2.952, 3.131], [-6.262, 2.952, 3.131], [-4.174, 4.428, 3.131], [0.0, 4.428, 3.131], [-8.349, 4.428, 3.131], [0.0, 0.0, 5.218], [-8.349, 0.0, 5.218], [-4.174, 0.0, 5.218], [-2.087, 1.476, 5.218], [-10.436, 1.476, 5.218], [-6.262, 1.476, 5.218], [-4.199, 4.419, 7.278], [-10.403, 2.995, 7.284], [-2.13, 2.942, 7.297], [-0.016, 4.419, 7.308], [-6.281, 2.925, 7.316], [-8.327, 4.489, 7.374], [-0.041, 0.076, 9.336], [-10.426, 1.494, 9.368], [-2.194, 1.456, 9.395], [-4.247, 5.749, 9.474], [-6.218, 1.515, 9.464], [-8.324, 5.874, 9.59], [-5.43, 3.401, 11.1], [-2.367, 3.231, 11.248], [-10.67, 3.125, 11.288], [-0.185, 4.674, 11.506], [-8.08, 4.37, 12.121], [-4.66, 1.258, 13.2], [-7.995, 1.23, 13.434], [-11.177, 1.255, 14.085], [-1.608, 1.248, 14.118], [-0.151, 5.659, 14.117], [-6.229, 2.834, 14.088], [-4.666, 4.22, 14.148], [-9.777, 2.718, 14.135], [-1.642, 4.206, 14.186], [-11.172, 4.208, 14.186], [-6.196, 5.591, 14.138], [-3.084, 2.791, 14.193], [-9.802, 5.695, 14.199], [-0.142, 2.733, 14.24], [-3.078, 5.63, 14.227], [-7.925, 1.258, 16.086], [-6.348, 2.725, 16.143], [-4.8, 4.191, 16.211], [-6.346, 5.683, 16.154], [-9.516, 2.721, 16.174], [-1.658, 1.249, 16.258], [-4.783, 1.265, 16.234], [-7.936, 4.195, 16.231], [-11.092, 1.25, 16.266], [-11.068, 4.198, 16.269], [-9.515, 5.683, 16.192], [-3.215, 2.723, 16.215], [-0.11, 5.677, 16.232], [-3.218, 5.685, 16.218], [-1.659, 4.204, 16.293], [-0.11, 2.726, 16.242], [-1.667, 1.25, 18.344], [-11.048, 1.249, 18.346], [-7.924, 1.25, 18.274], [-4.811, 1.25, 18.299], [-1.667, 4.203, 18.361], [-11.05, 4.203, 18.351], [-7.926, 4.202, 18.299], [-4.805, 4.204, 18.317], [-0.1, 2.725, 18.331], [-9.48, 2.725, 18.281], [-6.378, 2.726, 18.256], [-3.24, 2.723, 18.308], [-0.1, 5.681, 18.333], [-9.482, 5.68, 18.285], [-6.378, 5.681, 18.259], [-3.236, 5.685, 18.306], [-0.091, 5.679, 20.431], [-9.477, 5.68, 20.435], [-6.372, 5.68, 20.419], [-3.243, 5.679, 20.417], [-0.092, 2.726, 20.43], [-9.478, 2.725, 20.431], [-6.372, 2.725, 20.416], [-3.242, 2.726, 20.417], [-11.04, 1.252, 20.435], [-7.927, 1.253, 20.43], [-4.817, 1.252, 20.409], [-1.67, 1.252, 20.426], [-11.043, 4.203, 20.435], [-7.926, 4.202, 20.428], [-4.814, 4.203, 20.419], [-1.672, 4.204, 20.428], [-11.05, 4.203, 22.518], [-7.925, 4.204, 22.559], [-4.803, 4.203, 22.506], [-1.667, 4.204, 22.502], [-11.047, 1.252, 22.516], [-7.924, 1.251, 22.575], [-4.806, 1.252, 22.501], [-1.667, 1.251, 22.502], [-9.48, 5.682, 22.592], [-6.374, 5.681, 22.586], [-3.232, 5.682, 22.53], [-0.105, 5.682, 22.537], [-9.476, 2.729, 22.585], [-6.378, 2.729, 22.58], [-3.234, 2.727, 22.529], [-0.103, 2.727, 22.536]]}, "structure_relaxed_in_r2scan": {"lattice_angstrom": [[0.0, 5.904, 0.0], [-12.523, 0.0, 0.0], [2.503, -2.017, 40.7]], "species": ["N", "N", "Ti", "Ti", "N", "N", "Ti", "Ti", "Ti", "Ti", "N", "N", "Ti", "N", "N", "Ti", "Ti", "Ti", "Ti", "Ti", "N", "N", "Ti", "Ti", "N", "N", "Ti", "Ti", "N", "N", "P", "P", "P", "In", "In", "In", "In", "P", "P", "In", "In", "P", "P", "P", "In", "In", "P", "In", "In", "In", "In", "P", "P", "P", "In", "In", "In", "P", "P", "P", "In", "In", "In", "P", "P", "P", "In", "In", "In", "P", "P", "P", "In", "In", "In", "P", "P", "P", "In", "In", "In", "P", "P", "P", "P", "In", "In", "P", "In", "P", "In", "P", "P", "In", "P", "In", "In", "In", "In", "P", "In", "P", "P", "N", "N", "Ti", "Ti", "N", "Ti", "N", "N", "Ti", "Ti", "Ti", "Ti", "Ti", "Ti", "N", "Ti", "N", "N", "Ti", "Ti", "Ti", "Ti", "Ti", "N", "N", "N", "N", "Ti", "N", "N", "N", "N", "N", "N", "N", "N", "N", "Ti", "Ti", "Ti", "Ti", "Ti", "Ti", "Ti", "Ti", "N", "N", "N", "N", "N", "N", "N", "N", "Ti", "Ti", "Ti", "Ti", "Ti", "Ti", "Ti", "Ti", "N", "N", "N", "N", "N", "N", "N", "N", "Ti", "Ti", "Ti", "Ti", "Ti", "Ti", "Ti", "Ti"], "cartesian_positions_angstrom": [[-2.632, 4.737, -16.113], [-5.711, 4.737, -16.118], [-1.069, 3.243, -16.157], [-7.265, 3.245, -16.156], [-2.626, 1.788, -16.099], [-5.718, 1.789, -16.101], [-4.176, 0.346, -16.164], [-1.077, 0.332, -16.14], [-7.273, 0.331, -16.145], [-4.17, 3.23, -16.162], [-12.02, 4.741, -16.031], [-8.849, 4.741, -16.035], [-10.438, 0.316, -16.116], [-12.012, 1.783, -16.016], [-8.852, 1.782, -16.02], [-10.432, 3.255, -16.026], [-2.67, 4.739, -14.156], [-5.673, 4.738, -14.157], [-12.271, 4.732, -14.036], [-8.595, 4.733, -14.042], [-1.177, 0.284, -14.076], [-7.169, 0.284, -14.079], [-12.309, 1.792, -14.0], [-8.564, 1.793, -14.004], [-1.139, 3.291, -14.041], [-7.208, 3.29, -14.04], [-2.677, 1.79, -13.967], [-5.671, 1.791, -13.978], [-4.173, 3.273, -14.019], [-4.171, 0.299, -13.995], [-10.434, 3.249, -13.349], [-2.041, 1.564, -11.457], [-6.302, 1.561, -11.459], [-12.104, 0.372, -11.317], [-8.758, 0.364, -11.323], [-4.172, 0.399, -10.878], [-10.437, 2.657, -9.626], [-8.496, 4.436, -9.479], [-12.372, 4.439, -9.478], [-2.0, 3.078, -9.406], [-6.344, 3.074, -9.409], [-4.173, 4.412, -9.264], [-6.308, 1.505, -7.341], [-2.038, 1.506, -7.341], [-8.397, 5.874, -7.326], [-12.473, 5.875, -7.325], [-10.435, 1.496, -7.299], [-4.174, 0.091, -7.235], [-10.436, 2.952, -5.218], [-6.262, 2.952, -5.218], [-2.087, 2.952, -5.218], [0.0, 4.428, -5.218], [-8.349, 4.428, -5.218], [-4.174, 4.428, -5.218], [-8.349, 0.0, -3.131], [-4.174, 0.0, -3.131], [0.0, 0.0, -3.131], [-10.436, 1.476, -3.131], [-6.262, 1.476, -3.131], [-2.087, 1.476, -3.131], [-6.262, 2.952, -1.044], [-2.087, 2.952, -1.044], [-10.436, 2.952, -1.044], [-8.349, 4.428, -1.044], [-4.174, 4.428, -1.044], [0.0, 4.428, -1.044], [-4.174, 0.0, 1.044], [0.0, 0.0, 1.044], [-8.349, 0.0, 1.044], [-6.262, 1.476, 1.044], [-2.087, 1.476, 1.044], [-10.436, 1.476, 1.044], [-2.087, 2.952, 3.131], [-10.436, 2.952, 3.131], [-6.262, 2.952, 3.131], [-4.174, 4.428, 3.131], [0.0, 4.428, 3.131], [-8.349, 4.428, 3.131], [0.0, 0.0, 5.218], [-8.349, 0.0, 5.218], [-4.174, 0.0, 5.218], [-2.087, 1.476, 5.218], [-10.436, 1.476, 5.218], [-6.262, 1.476, 5.218], [-4.191, 4.418, 7.274], [-10.388, 2.982, 7.295], [-2.113, 2.945, 7.295], [-0.002, 4.414, 7.312], [-6.279, 2.922, 7.328], [-8.32, 4.494, 7.377], [-0.019, 0.064, 9.346], [-10.409, 1.489, 9.394], [-2.162, 1.451, 9.388], [-4.256, 5.819, 9.426], [-6.211, 1.577, 9.524], [-8.288, 5.867, 9.621], [-5.352, 3.549, 11.114], [-2.306, 3.158, 11.308], [-10.649, 3.125, 11.331], [-0.184, 4.664, 11.553], [-8.05, 4.329, 12.15], [-4.666, 1.256, 13.197], [-7.993, 1.212, 13.464], [-11.197, 1.229, 14.122], [-1.62, 1.233, 14.16], [-0.163, 5.645, 14.113], [-6.226, 2.826, 14.103], [-4.657, 4.204, 14.175], [-9.79, 2.704, 14.131], [-1.648, 4.206, 14.201], [-11.173, 4.202, 14.201], [-6.18, 5.588, 14.154], [-3.088, 2.785, 14.173], [-9.82, 5.686, 14.194], [-0.142, 2.724, 14.239], [-3.091, 5.627, 14.228], [-7.928, 1.254, 16.14], [-6.35, 2.725, 16.128], [-4.783, 4.176, 16.24], [-6.344, 5.676, 16.135], [-9.527, 2.726, 16.158], [-1.652, 1.246, 16.278], [-4.766, 1.268, 16.25], [-7.943, 4.189, 16.245], [-11.091, 1.248, 16.272], [-11.1, 4.19, 16.278], [-9.523, 5.67, 16.166], [-3.208, 2.717, 16.217], [-0.119, 5.672, 16.236], [-3.22, 5.682, 16.207], [-1.678, 4.191, 16.297], [-0.12, 2.714, 16.234], [-1.669, 1.247, 18.334], [-11.062, 1.245, 18.338], [-7.931, 1.245, 18.285], [-4.808, 1.242, 18.3], [-1.665, 4.2, 18.357], [-11.05, 4.199, 18.343], [-7.93, 4.197, 18.284], [-4.808, 4.196, 18.321], [-0.102, 2.727, 18.33], [-9.482, 2.715, 18.272], [-6.376, 2.718, 18.248], [-3.239, 2.723, 18.312], [-0.102, 5.677, 18.355], [-9.493, 5.673, 18.258], [-6.377, 5.672, 18.242], [-3.237, 5.677, 18.315], [-0.097, 5.676, 20.411], [-9.479, 5.677, 20.411], [-6.378, 5.677, 20.406], [-3.246, 5.676, 20.401], [-0.093, 2.718, 20.413], [-9.476, 2.72, 20.412], [-6.381, 2.721, 20.403], [-3.25, 2.718, 20.408], [-11.02, 1.248, 20.418], [-7.924, 1.241, 20.406], [-4.839, 1.254, 20.396], [-1.676, 1.234, 20.402], [-11.039, 4.205, 20.412], [-7.926, 4.195, 20.405], [-4.826, 4.209, 20.401], [-1.677, 4.186, 20.411], [-11.056, 4.196, 22.488], [-7.93, 4.198, 22.532], [-4.804, 4.199, 22.477], [-1.67, 4.197, 22.474], [-11.053, 1.246, 22.486], [-7.928, 1.245, 22.526], [-4.809, 1.245, 22.472], [-1.67, 1.247, 22.475], [-9.482, 5.67, 22.568], [-6.381, 5.674, 22.566], [-3.229, 5.672, 22.481], [-0.113, 5.675, 22.467], [-9.471, 2.725, 22.553], [-6.385, 2.724, 22.554], [-3.231, 2.72, 22.496], [-0.109, 2.724, 22.496]]}}, {"contact_face": "(110)", "contact_strains_percent": [-1.4, -1.4], "area_angstrom2": 49.3, "formula": "In24N36P24Ti36", "electron_barrier_eV": -0.23, "hole_barrier_eV": 1.57, "interface_energy_J_per_m2": 2.06, "k_mesh": [4, 4, 1], "largest_force_eV_per_angstrom": 0.061, "relaxation_settled": true, "thickest_mixed_layer_angstrom": 0.0, "contact_atoms": 72, "contact_atoms_over_3.6_angstrom_from_the_semiconductors": 52, "structure_from_the_learned_potential": {"lattice_angstrom": [[4.174, 5.904, 0.0], [-4.174, 5.904, 0.0], [-2.107, 2.94, 39.272]], "species": ["N", "N", "N", "N", "Ti", "Ti", "Ti", "Ti", "Ti", "N", "N", "Ti", "Ti", "Ti", "N", "N", "Ti", "Ti", "Ti", "Ti", "N", "N", "N", "N", "P", "P", "In", "In", "P", "P", "In", "In", "P", "P", "In", "In", "In", "In", "P", "P", "In", "In", "P", "P", "In", "In", "P", "P", "In", "In", "P", "P", "In", "In", "P", "P", "In", "In", "P", "P", "In", "In", "P", "P", "In", "In", "P", "P", "In", "In", "P", "P", "N", "N", "N", "N", "Ti", "Ti", "Ti", "Ti", "N", "N", "Ti", "Ti", "Ti", "N", "N", "Ti", "Ti", "Ti", "Ti", "Ti", "N", "N", "N", "N", "N", "N", "N", "N", "Ti", "Ti", "Ti", "Ti", "N", "N", "N", "N", "Ti", "Ti", "Ti", "Ti", "N", "N", "N", "N", "Ti", "Ti", "Ti", "Ti"], "cartesian_positions_angstrom": [[0.014, 2.9, -16.62], [0.014, 8.803, -16.62], [0.014, 5.85, -16.611], [0.014, 11.753, -16.611], [2.1, 8.808, -16.585], [-2.074, 8.808, -16.586], [2.1, 5.855, -16.584], [-2.074, 5.855, -16.584], [0.015, 10.266, -15.031], [-2.072, 7.33, -15.08], [2.102, 7.33, -15.08], [0.016, 1.432, -15.028], [0.015, 4.362, -15.031], [0.016, 7.336, -15.029], [2.103, 4.378, -15.069], [-2.072, 4.378, -15.069], [2.104, 5.9, -13.721], [-2.071, 5.9, -13.721], [2.103, 8.759, -13.712], [-2.07, 8.759, -13.712], [0.015, 2.906, -13.669], [0.015, 8.81, -13.669], [0.016, 11.716, -13.576], [0.016, 5.813, -13.576], [2.101, 7.481, -11.508], [-2.073, 7.481, -11.508], [0.013, 0.155, -11.328], [0.013, 6.059, -11.328], [0.01, 10.328, -9.408], [0.011, 4.424, -9.408], [2.097, 8.877, -9.359], [2.097, 2.973, -9.359], [2.095, 7.374, -7.319], [-2.08, 7.374, -7.317], [0.006, 11.807, -7.284], [0.006, 5.904, -7.284], [-2.087, 8.855, -5.218], [-2.087, 2.952, -5.218], [0.0, 10.331, -5.218], [0.0, 4.428, -5.218], [-4.174, 5.904, -3.131], [0.0, 5.904, -3.131], [-2.087, 7.38, -3.131], [2.087, 7.38, -3.131], [-2.087, 8.855, -1.044], [-2.087, 2.952, -1.044], [0.0, 10.331, -1.044], [0.0, 4.428, -1.044], [-4.174, 5.904, 1.044], [0.0, 5.904, 1.044], [-2.087, 7.38, 1.044], [2.087, 7.38, 1.044], [-2.087, 8.855, 3.131], [-2.087, 2.952, 3.131], [0.0, 10.331, 3.131], [0.0, 4.428, 3.131], [-4.174, 5.904, 5.218], [0.0, 5.904, 5.218], [-2.087, 7.38, 5.218], [2.087, 7.38, 5.218], [2.081, 8.851, 7.286], [-2.094, 8.852, 7.286], [-0.006, 4.419, 7.315], [-0.005, 10.322, 7.316], [-0.014, 5.92, 9.356], [4.161, 5.921, 9.357], [-2.099, 7.371, 9.408], [2.075, 7.372, 9.409], [2.073, 3.104, 11.327], [-2.102, 3.104, 11.327], [-0.013, 10.427, 11.506], [-0.013, 4.523, 11.506], [2.079, 8.757, 13.576], [-2.096, 8.757, 13.576], [2.077, 5.85, 13.666], [-2.097, 5.85, 13.666], [-0.007, 11.706, 13.712], [-0.007, 5.802, 13.712], [-0.009, 2.942, 13.721], [-0.009, 8.845, 13.721], [-0.009, 7.324, 15.069], [-0.009, 1.42, 15.069], [2.078, 7.306, 15.029], [-2.096, 4.377, 15.029], [-2.097, 7.306, 15.029], [-0.009, 4.37, 15.08], [-0.009, 10.274, 15.08], [2.078, 4.377, 15.029], [-0.008, 2.893, 16.587], [-0.008, 8.797, 16.587], [-0.008, 5.845, 16.585], [-0.008, 11.748, 16.585], [2.08, 8.792, 16.61], [-2.095, 8.792, 16.61], [-2.095, 5.843, 16.62], [2.08, 5.843, 16.62], [-0.007, 10.27, 18.118], [-0.007, 1.414, 18.117], [-0.007, 4.367, 18.118], [-0.007, 7.318, 18.117], [-2.096, 7.323, 18.131], [2.079, 4.363, 18.127], [2.079, 7.323, 18.131], [-2.096, 4.364, 18.127], [2.08, 5.841, 19.636], [2.08, 8.793, 19.636], [-2.094, 5.841, 19.636], [-2.094, 8.793, 19.636], [-0.008, 2.891, 19.636], [-0.008, 5.842, 19.636], [-0.008, 8.795, 19.636], [-0.008, 11.745, 19.636], [-0.006, 7.317, 21.155], [-0.006, 10.269, 21.154], [-0.006, 1.414, 21.155], [-0.006, 4.366, 21.154], [-2.095, 4.362, 21.146], [-2.095, 7.321, 21.143], [2.08, 4.362, 21.146], [2.079, 7.321, 21.143]]}, "structure_relaxed_in_r2scan": {"lattice_angstrom": [[4.174, 5.904, 0.0], [-4.174, 5.904, 0.0], [-2.107, 2.943, 39.229]], "species": ["N", "N", "N", "N", "Ti", "Ti", "Ti", "Ti", "Ti", "N", "N", "Ti", "Ti", "Ti", "N", "N", "Ti", "Ti", "Ti", "Ti", "N", "N", "N", "N", "P", "P", "In", "In", "P", "P", "In", "In", "P", "P", "In", "In", "In", "In", "P", "P", "In", "In", "P", "P", "In", "In", "P", "P", "In", "In", "P", "P", "In", "In", "P", "P", "In", "In", "P", "P", "In", "In", "P", "P", "In", "In", "P", "P", "In", "In", "P", "P", "N", "N", "N", "N", "Ti", "Ti", "Ti", "Ti", "N", "N", "Ti", "Ti", "Ti", "N", "N", "Ti", "Ti", "Ti", "Ti", "Ti", "N", "N", "N", "N", "N", "N", "N", "N", "Ti", "Ti", "Ti", "Ti", "N", "N", "N", "N", "Ti", "Ti", "Ti", "Ti", "N", "N", "N", "N", "Ti", "Ti", "Ti", "Ti"], "cartesian_positions_angstrom": [[0.011, 2.893, -16.617], [0.011, 8.797, -16.617], [0.011, 5.84, -16.612], [0.011, 11.744, -16.612], [2.098, 8.805, -16.573], [-2.076, 8.805, -16.573], [2.098, 5.872, -16.592], [-2.076, 5.872, -16.592], [0.011, 10.254, -15.026], [-2.076, 7.33, -15.08], [2.099, 7.33, -15.08], [0.011, 1.428, -15.052], [0.011, 4.35, -15.025], [0.011, 7.332, -15.052], [2.099, 4.381, -15.071], [-2.076, 4.381, -15.071], [2.098, 5.883, -13.734], [-2.076, 5.883, -13.734], [2.098, 8.748, -13.698], [-2.076, 8.748, -13.698], [0.011, 2.905, -13.705], [0.011, 8.808, -13.705], [0.011, 11.719, -13.599], [0.011, 5.816, -13.599], [2.098, 7.512, -11.509], [-2.077, 7.512, -11.509], [0.01, 0.153, -11.377], [0.01, 6.057, -11.377], [0.007, 10.341, -9.411], [0.007, 4.438, -9.411], [2.094, 8.877, -9.368], [2.094, 2.974, -9.368], [2.091, 7.383, -7.301], [-2.084, 7.383, -7.301], [0.004, 11.805, -7.308], [0.004, 5.902, -7.308], [-2.087, 8.855, -5.218], [-2.087, 2.952, -5.218], [0.0, 10.331, -5.218], [0.0, 4.428, -5.218], [-4.174, 5.904, -3.131], [0.0, 5.904, -3.131], [-2.087, 7.38, -3.131], [2.087, 7.38, -3.131], [-2.087, 8.855, -1.044], [-2.087, 2.952, -1.044], [0.0, 10.331, -1.044], [0.0, 4.428, -1.044], [-4.174, 5.904, 1.044], [0.0, 5.904, 1.044], [-2.087, 7.38, 1.044], [2.087, 7.38, 1.044], [-2.087, 8.855, 3.131], [-2.087, 2.952, 3.131], [0.0, 10.331, 3.131], [0.0, 4.428, 3.131], [-4.174, 5.904, 5.218], [0.0, 5.904, 5.218], [-2.087, 7.38, 5.218], [2.087, 7.38, 5.218], [2.084, 8.851, 7.311], [-2.091, 8.851, 7.311], [-0.004, 4.43, 7.302], [-0.004, 10.333, 7.302], [-0.006, 5.92, 9.373], [4.169, 5.92, 9.373], [-2.093, 7.385, 9.414], [2.082, 7.385, 9.414], [2.079, 3.099, 11.382], [-2.096, 3.099, 11.382], [-0.008, 10.458, 11.515], [-0.008, 4.554, 11.515], [2.079, 8.758, 13.605], [-2.096, 8.758, 13.605], [2.079, 5.847, 13.713], [-2.096, 5.847, 13.713], [-0.008, 11.69, 13.706], [-0.008, 5.786, 13.706], [-0.008, 2.922, 13.741], [-0.008, 8.826, 13.741], [-0.008, 7.324, 15.079], [-0.008, 1.42, 15.079], [2.079, 7.292, 15.033], [-2.096, 4.37, 15.059], [-2.096, 7.292, 15.033], [-0.008, 4.369, 15.088], [-0.008, 10.272, 15.088], [2.079, 4.37, 15.059], [-0.008, 2.91, 16.6], [-0.009, 8.814, 16.6], [-0.008, 5.844, 16.58], [-0.008, 11.747, 16.58], [2.079, 8.782, 16.619], [-2.096, 8.782, 16.619], [-2.096, 5.836, 16.625], [2.079, 5.836, 16.625], [-0.009, 10.271, 18.112], [-0.009, 1.405, 18.105], [-0.009, 4.368, 18.112], [-0.009, 7.309, 18.105], [-2.096, 7.325, 18.146], [2.078, 4.36, 18.143], [2.078, 7.324, 18.146], [-2.096, 4.36, 18.143], [2.079, 5.85, 19.618], [2.079, 8.788, 19.618], [-2.096, 5.85, 19.618], [-2.096, 8.788, 19.618], [-0.008, 2.882, 19.618], [-0.008, 5.814, 19.618], [-0.008, 8.786, 19.618], [-0.008, 11.718, 19.618], [-0.009, 7.309, 21.13], [-0.009, 10.271, 21.124], [-0.009, 1.406, 21.13], [-0.009, 4.368, 21.124], [-2.096, 4.36, 21.093], [-2.096, 7.325, 21.09], [2.079, 4.36, 21.093], [2.078, 7.325, 21.09]]}}, {"contact_face": "(110)", "contact_strains_percent": [-1.4, -1.4], "area_angstrom2": 73.9, "formula": "In40N48P40Ti53", "electron_barrier_eV": 0.45, "hole_barrier_eV": 0.88, "interface_energy_J_per_m2": 2.11, "rough_electron_barriers_at_the_semiconductors_upper_and_lower_faces_from_the_field_in_its_middle_eV": [0.18, 0.73], "k_mesh": [4, 4, 1], "largest_force_eV_per_angstrom": 0.063, "relaxation_settled": true, "thickest_mixed_layer_angstrom": 0.8, "contact_atoms": 101, "contact_atoms_over_3.6_angstrom_from_the_semiconductors": 67, "structure_from_the_learned_potential": {"lattice_angstrom": [[4.174, 5.904, 0.0], [-8.349, 5.904, 0.0], [0.021, -0.307, 41.346]], "species": ["N", "Ti", "N", "N", "Ti", "N", "N", "N", "Ti", "Ti", "Ti", "Ti", "Ti", "Ti", "Ti", "Ti", "Ti", "N", "Ti", "N", "N", "N", "N", "N", "Ti", "N", "N", "Ti", "Ti", "Ti", "Ti", "P", "P", "In", "P", "In", "P", "In", "In", "P", "In", "P", "In", "P", "P", "In", "P", "In", "P", "In", "In", "In", "In", "P", "P", "P", "In", "In", "In", "P", "P", "P", "In", "In", "In", "P", "P", "P", "In", "In", "In", "P", "P", "P", "In", "In", "In", "P", "P", "P", "In", "In", "In", "P", "P", "P", "In", "P", "P", "In", "In", "P", "In", "P", "In", "P", "In", "P", "P", "P", "In", "In", "In", "P", "In", "In", "P", "In", "P", "Ti", "In", "P", "N", "Ti", "N", "Ti", "Ti", "N", "N", "Ti", "Ti", "Ti", "Ti", "N", "N", "Ti", "N", "N", "N", "N", "Ti", "Ti", "Ti", "Ti", "Ti", "Ti", "N", "Ti", "N", "N", "N", "N", "N", "Ti", "Ti", "N", "N", "N", "N", "N", "N", "Ti", "Ti", "Ti", "Ti", "Ti", "Ti", "N", "N", "N", "N", "N", "N", "Ti", "Ti", "Ti", "Ti", "Ti", "Ti", "N", "N", "N", "N", "N", "N", "Ti", "Ti", "Ti", "Ti", "Ti", "Ti"], "cartesian_positions_angstrom": [[-6.776, 8.046, -16.626], [-6.045, 6.086, -16.579], [-3.98, 9.045, -16.585], [-5.389, 4.106, -16.541], [0.841, 4.116, -16.529], [-2.574, 5.101, -16.527], [-1.239, 1.142, -16.535], [0.199, 6.092, -16.516], [-1.907, 3.113, -16.474], [-3.28, 7.078, -16.487], [-4.695, 11.004, -16.47], [-0.518, 8.047, -16.413], [-5.363, 8.56, -15.223], [0.209, 1.627, -15.187], [1.553, 6.502, -15.066], [-2.617, 9.59, -15.045], [-1.229, 5.569, -15.015], [-7.452, 5.604, -15.09], [-4.005, 4.615, -15.001], [2.241, 4.605, -15.065], [-4.701, 6.574, -15.022], [-0.469, 3.631, -14.996], [-3.29, 2.621, -14.888], [-1.91, 7.578, -14.894], [-6.16, 6.103, -13.657], [-2.595, 5.084, -13.598], [-5.476, 4.204, -13.588], [1.144, 3.742, -13.576], [-1.912, 3.255, -13.549], [-3.268, 6.955, -13.541], [-0.646, 8.341, -13.377], [-4.749, 8.931, -12.894], [0.012, 1.675, -12.742], [-0.004, 5.725, -11.748], [-2.957, 2.14, -11.677], [-3.718, 11.094, -11.584], [-2.059, 7.313, -11.42], [-4.839, 6.422, -11.065], [-6.172, 8.588, -9.576], [0.126, 4.332, -9.543], [-2.136, 3.108, -9.434], [-4.228, 4.563, -9.346], [-2.033, 8.846, -9.329], [-4.191, 10.261, -9.277], [-2.099, 1.52, -7.388], [0.049, 5.834, -7.388], [-2.045, 7.328, -7.282], [-0.0, 0.051, -7.283], [-6.274, 7.412, -7.272], [-4.196, 5.947, -7.238], [-2.087, 8.855, -5.218], [-6.262, 8.855, -5.218], [-2.087, 2.952, -5.218], [-4.174, 4.428, -5.218], [-4.174, 10.331, -5.218], [0.0, 4.428, -5.218], [-4.174, 5.904, -3.131], [-4.174, 11.807, -3.131], [0.0, 5.904, -3.131], [-2.087, 7.38, -3.131], [-6.262, 7.38, -3.131], [2.087, 7.38, -3.131], [-2.087, 8.855, -1.044], [-6.262, 8.855, -1.044], [-2.087, 2.952, -1.044], [-4.174, 4.428, -1.044], [-4.174, 10.331, -1.044], [0.0, 4.428, -1.044], [-4.174, 5.904, 1.044], [-8.349, 5.904, 1.044], [0.0, 5.904, 1.044], [-2.087, 7.38, 1.044], [-6.262, 7.38, 1.044], [2.087, 7.38, 1.044], [-2.087, 8.855, 3.131], [-6.262, 8.855, 3.131], [-2.087, 2.952, 3.131], [-4.174, 4.428, 3.131], [-4.174, 10.331, 3.131], [0.0, 4.428, 3.131], [-4.174, 5.904, 5.218], [-8.349, 5.904, 5.218], [0.0, 5.904, 5.218], [-2.087, 7.38, 5.218], [-6.262, 7.38, 5.218], [2.087, 7.38, 5.218], [-6.259, 8.879, 7.265], [-4.169, 10.333, 7.292], [-0.012, 4.412, 7.296], [-2.109, 2.944, 7.306], [-2.09, 8.836, 7.318], [-4.185, 4.423, 7.345], [0.016, 0.062, 9.32], [-6.256, 7.416, 9.344], [0.0, 5.86, 9.383], [-2.08, 7.322, 9.409], [-4.214, 5.906, 9.432], [2.057, 7.382, 9.435], [-4.116, 10.28, 11.294], [0.071, 4.301, 11.416], [-2.19, 3.064, 11.437], [-6.164, 8.744, 11.529], [-2.038, 8.716, 11.532], [-4.293, 4.549, 11.662], [-4.928, 6.857, 13.295], [-7.576, 5.364, 13.453], [-2.103, 7.067, 13.577], [0.05, 5.476, 13.671], [-2.986, 2.12, 13.739], [-3.889, 4.353, 14.317], [1.226, 2.667, 14.813], [-0.986, 0.862, 15.058], [-5.298, 3.859, 15.667], [-0.501, 7.77, 15.681], [-2.584, 4.812, 15.722], [-6.058, 5.724, 15.783], [-3.317, 6.866, 15.796], [-3.997, 8.727, 15.821], [0.162, 5.857, 15.818], [-1.883, 2.918, 15.859], [-4.657, 10.52, 15.94], [-1.171, 5.281, 17.136], [1.558, 6.207, 17.142], [-1.878, 7.269, 17.192], [-3.262, 2.333, 17.191], [-2.504, 9.232, 17.157], [-4.67, 6.28, 17.227], [-7.448, 5.261, 17.246], [-0.502, 3.324, 17.259], [2.299, 4.29, 17.273], [-3.967, 4.326, 17.253], [-5.345, 8.247, 17.303], [0.166, 1.365, 17.305], [0.896, 3.812, 18.664], [-6.065, 5.788, 18.705], [-0.472, 7.748, 18.698], [0.209, 5.775, 18.72], [-3.272, 6.76, 18.736], [-1.194, 0.852, 18.745], [-5.352, 3.816, 18.753], [-3.952, 8.726, 18.762], [-6.772, 7.746, 18.77], [-2.57, 4.797, 18.749], [-1.908, 2.816, 18.767], [-4.644, 10.708, 18.787], [-7.424, 5.29, 20.272], [-3.29, 2.323, 20.265], [2.286, 4.299, 20.257], [-4.657, 6.268, 20.253], [-1.867, 7.253, 20.247], [-0.498, 3.316, 20.253], [-3.958, 4.294, 20.267], [0.194, 1.349, 20.268], [-2.57, 9.218, 20.261], [-1.19, 5.285, 20.256], [1.603, 6.273, 20.246], [-5.368, 8.239, 20.272], [-3.956, 8.729, 21.764], [0.207, 5.776, 21.774], [-6.762, 7.74, 21.77], [-5.347, 3.808, 21.784], [-2.567, 4.795, 21.79], [-1.202, 0.85, 21.774], [-0.488, 7.744, 21.78], [-4.665, 10.696, 21.774], [-3.259, 6.761, 21.774], [-1.898, 2.825, 21.772], [0.886, 3.81, 21.76], [-6.042, 5.775, 21.774], [-4.629, 6.275, 23.283], [-0.515, 3.31, 23.295], [-7.445, 5.283, 23.284], [-1.864, 7.255, 23.321], [-3.28, 2.328, 23.331], [2.282, 4.299, 23.289], [-1.164, 5.293, 23.313], [-5.356, 8.239, 23.249], [-3.963, 4.297, 23.314], [1.588, 6.271, 23.303], [0.179, 1.344, 23.268], [-2.578, 9.217, 23.292]]}, "structure_relaxed_in_r2scan": {"lattice_angstrom": [[4.174, 5.904, 0.0], [-8.349, 5.904, 0.0], [0.042, -0.319, 41.368]], "species": ["N", "Ti", "N", "N", "Ti", "N", "N", "N", "Ti", "Ti", "Ti", "Ti", "Ti", "Ti", "Ti", "Ti", "Ti", "N", "Ti", "N", "N", "N", "N", "N", "Ti", "N", "N", "Ti", "Ti", "Ti", "Ti", "P", "P", "In", "P", "In", "P", "In", "In", "P", "In", "P", "In", "P", "P", "In", "P", "In", "P", "In", "In", "In", "In", "P", "P", "P", "In", "In", "In", "P", "P", "P", "In", "In", "In", "P", "P", "P", "In", "In", "In", "P", "P", "P", "In", "In", "In", "P", "P", "P", "In", "In", "In", "P", "P", "P", "In", "P", "P", "In", "In", "P", "In", "P", "In", "P", "In", "P", "P", "P", "In", "In", "In", "P", "In", "In", "P", "In", "P", "Ti", "In", "P", "N", "Ti", "N", "Ti", "Ti", "N", "N", "Ti", "Ti", "Ti", "Ti", "N", "N", "Ti", "N", "N", "N", "N", "Ti", "Ti", "Ti", "Ti", "Ti", "Ti", "N", "Ti", "N", "N", "N", "N", "N", "Ti", "Ti", "N", "N", "N", "N", "N", "N", "Ti", "Ti", "Ti", "Ti", "Ti", "Ti", "N", "N", "N", "N", "N", "N", "Ti", "Ti", "Ti", "Ti", "Ti", "Ti", "N", "N", "N", "N", "N", "N", "Ti", "Ti", "Ti", "Ti", "Ti", "Ti"], "cartesian_positions_angstrom": [[-6.801, 8.053, -16.638], [-6.072, 6.094, -16.598], [-4.011, 9.048, -16.582], [-5.413, 4.123, -16.556], [0.824, 4.124, -16.568], [-2.598, 5.111, -16.544], [-1.264, 1.158, -16.555], [0.176, 6.098, -16.527], [-1.934, 3.128, -16.496], [-3.307, 7.07, -16.513], [-4.705, 11.018, -16.499], [-0.524, 8.062, -16.454], [-5.414, 8.584, -15.231], [0.178, 1.633, -15.177], [1.558, 6.511, -15.085], [-2.644, 9.596, -15.072], [-1.238, 5.586, -15.048], [-7.474, 5.616, -15.124], [-4.032, 4.637, -15.006], [2.197, 4.615, -15.088], [-4.724, 6.598, -15.033], [-0.488, 3.635, -15.02], [-3.308, 2.641, -14.931], [-1.945, 7.596, -14.926], [-6.18, 6.087, -13.69], [-2.589, 5.11, -13.642], [-5.484, 4.185, -13.633], [1.108, 3.718, -13.576], [-1.937, 3.265, -13.582], [-3.289, 6.98, -13.556], [-0.632, 8.322, -13.445], [-4.736, 8.976, -12.91], [-0.022, 1.666, -12.715], [-0.05, 5.659, -11.732], [-2.941, 2.081, -11.726], [-3.66, 11.104, -11.552], [-2.056, 7.292, -11.437], [-4.855, 6.448, -11.06], [-6.118, 8.569, -9.545], [0.152, 4.289, -9.518], [-2.122, 3.088, -9.451], [-4.215, 4.552, -9.378], [-2.014, 8.837, -9.336], [-4.167, 10.272, -9.26], [-2.1, 1.512, -7.381], [0.052, 5.823, -7.394], [-2.038, 7.323, -7.284], [0.01, 0.061, -7.273], [-6.257, 7.402, -7.246], [-4.187, 5.927, -7.256], [-2.087, 8.855, -5.218], [-6.262, 8.855, -5.218], [-2.087, 2.952, -5.218], [-4.174, 4.428, -5.218], [-4.174, 10.331, -5.218], [0.0, 4.428, -5.218], [-4.174, 5.904, -3.131], [-4.174, 11.807, -3.131], [0.0, 5.904, -3.131], [-2.087, 7.38, -3.131], [-6.262, 7.38, -3.131], [2.087, 7.38, -3.131], [-2.087, 8.855, -1.044], [-6.262, 8.855, -1.044], [-2.087, 2.952, -1.044], [-4.174, 4.428, -1.044], [-4.174, 10.331, -1.044], [0.0, 4.428, -1.044], [-4.174, 5.904, 1.044], [-8.349, 5.904, 1.044], [0.0, 5.904, 1.044], [-2.087, 7.38, 1.044], [-6.262, 7.38, 1.044], [2.087, 7.38, 1.044], [-2.087, 8.855, 3.131], [-6.262, 8.855, 3.131], [-2.087, 2.952, 3.131], [-4.174, 4.428, 3.131], [-4.174, 10.331, 3.131], [0.0, 4.428, 3.131], [-4.174, 5.904, 5.218], [-8.349, 5.904, 5.218], [0.0, 5.904, 5.218], [-2.087, 7.38, 5.218], [-6.262, 7.38, 5.218], [2.087, 7.38, 5.218], [-6.249, 8.888, 7.254], [-4.156, 10.335, 7.285], [-0.005, 4.413, 7.29], [-2.102, 2.939, 7.312], [-2.08, 8.828, 7.324], [-4.179, 4.423, 7.335], [0.043, 0.072, 9.31], [-6.24, 7.432, 9.322], [0.022, 5.836, 9.394], [-2.061, 7.309, 9.402], [-4.21, 5.906, 9.42], [2.07, 7.378, 9.43], [-4.077, 10.297, 11.286], [0.104, 4.287, 11.459], [-2.173, 3.069, 11.442], [-6.089, 8.731, 11.523], [-2.023, 8.718, 11.522], [-4.28, 4.563, 11.642], [-4.973, 6.818, 13.298], [-7.612, 5.299, 13.493], [-2.102, 7.119, 13.6], [0.042, 5.511, 13.689], [-3.001, 2.157, 13.746], [-3.875, 4.354, 14.341], [1.227, 2.653, 14.783], [-0.981, 0.879, 15.109], [-5.275, 3.864, 15.699], [-0.523, 7.783, 15.68], [-2.6, 4.821, 15.753], [-6.054, 5.706, 15.811], [-3.308, 6.875, 15.809], [-4.009, 8.704, 15.841], [0.156, 5.869, 15.849], [-1.898, 2.926, 15.882], [-4.659, 10.523, 15.968], [-1.145, 5.281, 17.16], [1.561, 6.208, 17.166], [-1.888, 7.261, 17.214], [-3.254, 2.344, 17.219], [-2.511, 9.241, 17.185], [-4.681, 6.279, 17.239], [-7.454, 5.273, 17.26], [-0.51, 3.322, 17.294], [2.305, 4.295, 17.304], [-3.962, 4.335, 17.304], [-5.339, 8.245, 17.333], [0.143, 1.368, 17.346], [0.91, 3.823, 18.687], [-6.068, 5.77, 18.732], [-0.48, 7.75, 18.688], [0.201, 5.777, 18.746], [-3.281, 6.767, 18.758], [-1.192, 0.85, 18.755], [-5.362, 3.808, 18.769], [-3.958, 8.723, 18.782], [-6.765, 7.743, 18.779], [-2.573, 4.806, 18.762], [-1.911, 2.825, 18.812], [-4.63, 10.678, 18.808], [-7.432, 5.289, 20.296], [-3.293, 2.32, 20.278], [2.281, 4.306, 20.27], [-4.663, 6.264, 20.265], [-1.863, 7.248, 20.255], [-0.5, 3.32, 20.264], [-3.953, 4.286, 20.288], [0.203, 1.362, 20.27], [-2.569, 9.198, 20.289], [-1.215, 5.284, 20.286], [1.614, 6.281, 20.26], [-5.375, 8.237, 20.31], [-3.962, 8.733, 21.772], [0.209, 5.779, 21.779], [-6.766, 7.74, 21.788], [-5.36, 3.809, 21.796], [-2.572, 4.791, 21.799], [-1.199, 0.85, 21.789], [-0.483, 7.74, 21.78], [-4.669, 10.693, 21.788], [-3.271, 6.767, 21.796], [-1.89, 2.82, 21.802], [0.884, 3.8, 21.759], [-6.044, 5.782, 21.773], [-4.639, 6.265, 23.29], [-0.515, 3.312, 23.3], [-7.448, 5.276, 23.283], [-1.868, 7.254, 23.325], [-3.287, 2.33, 23.328], [2.283, 4.302, 23.285], [-1.173, 5.296, 23.29], [-5.347, 8.239, 23.249], [-3.958, 4.292, 23.271], [1.576, 6.266, 23.327], [0.189, 1.341, 23.28], [-2.589, 9.201, 23.296]]}}], "notes_on_the_results": {"notes": ["at electron barriers under 0.09 eV the Fermi level is inside r²SCAN's own conduction band, whose electrons may hold the barrier up", "the search could add or remove atoms at the chemical potentials given, as if from a reservoir, and the interface energy includes what that gained; had the two crystals been their only source, with pure elements left over, the same cells would give 2.69 J/m², or less if those elements reacted in turn"]}, "run_times": ["structure search with the learned potential PET-MAD, 3 runs (120 to 181 atoms): 734 to 1,049 s each on 16 vCPUs (AMD EPYC).", "r²SCAN relaxation in our DFT code, 3 runs (120 to 181 atoms): 146 to 293 s each on 16 vCPUs (AMD EPYC).", "r²SCAN single point in our DFT code (180 atoms): 611 s on 16 vCPUs (AMD EPYC).", "r²SCAN single point in our DFT code, 2 runs (120 to 181 atoms): 136 to 257 s each on 16 vCPUs (AMD EPYC)."]}